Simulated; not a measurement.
{"formula": "MnInIBr4", "space_group": "C2/m", "property": "Bader charges", "method": {"name": "r²SCAN+U+rVV10 (U = 1.7 eV on Mn), with Bader's analysis of the density", "program": "our DFT code", "known_error": "In our tests on over 100 crystals, our DFT code's and VASP's mean charges of an element differed by 0.01 e in the median, and by about 0.3 e at most, in perchlorates, where our DFT code's match a calculation with all the electrons."}, "notes": ["Sites are numbered by element in the order of the structure's list, and are given only where an element's atoms differ by 0.05 e or more.", "A Bader charge is not an oxidation state: in a salt it's usually smaller, and in an alloy it also counts how the atoms share the space.", "Our own script averages the atoms' charges, and gives any maximum of the density on a bond between two like atoms of a non-metal or metalloid to those atoms.", "The values leave out spin–orbit coupling.", "The remaining notes are on the crystal's structure and ground state.", "In our tests on five chlorides and bromides, the gap in r²SCAN with a U was up to 1.5 eV too narrow.", "r²SCAN+U+rVV10 can choose the wrong magnetic order, or give one to a crystal that really has none."], "caution": "The crystal's structure or ground state is in some doubt; see the notes after the results.", "values": {"mean_charges_e": {"Mn": 1.25, "In": 1.45, "I": -0.53, "Br": -0.54}, "charges_of_unlike_sites_e": {"Br1": -0.54, "Br2": -0.51, "Br3": -0.56}, "mean_basin_volumes_Å3": {"Mn": 15.3, "In": 19.2, "I": 48.1, "Br": 40.7}}, "structure": {"cell": {"a": 12.89, "b": 7.711, "c": 11.076, "beta": 113.23}, "sites": [["Mn", "4i", 0.0089, 0, 0.1643], ["In", "4i", 0.3911, 0, 0.6674], ["I", "4i", 0.1735, 0, 0.071], ["Br", "4i", 0.2644, 0, 0.4303], ["Br", "4i", 0.3194, 0, 0.8428], ["Br", "8j", 0.0321, 0.246, 0.7034]], "relaxed_in": "r²SCAN+U+rVV10 (U = 1.7 eV on Mn)", "starting_structure": "a calculated one from the Alexandria database"}, "ground_state": {"method": "r²SCAN+U+rVV10", "program": "our DFT code", "energy_above_hull_meV_per_atom": 120, "magnetic_order": "antiferromagnetic"}, "notes_on_the_results": {"notes": ["The basins leave out 3% of the cell, where the density is under 0.001 electrons per bohr³.", "The remaining notes are on the crystal's structure and ground state.", "The crystal's relaxation moved far from the starting structure."]}, "run_times": {"this_property": ["Our DFT code, r²SCAN+U+rVV10 single point with Bader charges (14 atoms, 75 k-points, spin-polarised): 67 s on 16 vCPUs (Intel Xeon)."]}}